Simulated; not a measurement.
{"material": "ZrO2 with Y on 6.25% of the cation sites, Ce on 3.12% of the cation sites and compensating vacancies on 1.56% of the O sites, stress-free", "series": ["Fluorite oxides with 2 Y on cation sites, 1 Ce on cation sites and 1 anion vacancy, in a cell of 32 formula units, stress-free: the host changes", "ZrO2 with 2 X on cation sites, 1 Ce on cation sites and 1 anion vacancy, in a cell of 32 formula units, stress-free: the element X changes", "ZrO2 with 2 Y on cation sites, 1 X on cation sites and 1 anion vacancy, in a cell of 32 formula units, stress-free: the element X changes", "ZrO2 with 2n Y on cation sites, n Ce on cation sites and n anion vacancies, in a cell of 32 formula units, stress-free: the number n changes"], "method": "Plane-wave PAW DFT in our DFT code, with static nuclei, in a neutral periodic cell of 32 formula units, Zr29Y2CeO63. Structures were searched with the learned potential PET-MAD, which also proposed the steps, and relaxed on r²SCAN+rVV10's forces at the k-point (¼, ¼, ¼). Values in r²SCAN, PBEsol and LDA are each relaxed again in that functional, on its own lattice, and HSE06's are single points on the r²SCAN+rVV10 structures. Energies, gaps and charges are taken on four k-points that include Γ, after a search for lower electronic states, which also tries spin in the main method, and in the others if the gap is narrow. A gap is between the last filled and the first empty level there, a defect's included. The smooth cutoff is centred at 570 eV, or 510 eV in HSE06. The cell's edges are free and its angles held. The polar phase's long axis is a, its polar and spacer layers alternate along b, and its polar axis is c. Space groups are those of the pure oxides. The starting state was tested for a plateau by relaxing its atoms further, towards 0.001 eV/Å, and then its cell if they moved, and any fall of over 0.5 meV per formula unit was kept. The reversed states and any minimum on a route weren't tested so. The cations are in one fixed quasi-random arrangement. Coordinations are Hoppe's effective ones, with their weighted bond lengths. The dopants' and vacancies' sites aren't searched again in the reversed state, so it can differ in energy. Uniform reversal is a climbing elastic band on which the rows of anions along c are held in step, as is the ions' net shift along a and b. The atoms are otherwise free. A barrier is its top over the starting state. That top wasn't tested for a second unstable direction, so a lower way may lie beside it. The polarisation is half the charge that a reversal moves along c, by Berry phases. Those phases, and the images' and the reversed state's energies, are at (¼, ¼, ¼). The steepest slope is the field along c at which the band's own path would run downhill throughout. Nothing is relaxed in a field, so it only estimates the intrinsic coercive field. Real films switch by nuclei and moving walls, at lower fields. The free path holds no atoms, and its barrier depends on the cell's size. It was searched with PET-MAD, on which its way between the saddles rests. The other methods have only the saddle that is highest in the main one.", "known_errors": ["The checks against measurements give mean differences, for r²SCAN+rVV10 unless another method is named. Our marks were set beforehand. A value's is in brackets, and changes between compositions or stresses have to be within 50% of their size, with 80% going the right way.", "The polarisation by the tetragonal route, against spontaneous ones inferred from Y-doped HfO2 films: 12% off on 3 values (mark 20%). This met our marks.", "That polarisation, against √3 times the remanent one of (111) HfO2 films with Ce, Y or Zr: 2.1 times as large on 5 values (mark 20%); the changes are 46% off; 2 of 2 go the right way. This missed our marks. A remanent value counts only the part of a film that is polar and switches.", "The steepest slope of a uniform reversal's energy against its polarisation, on the route where it's least, against the coercive fields along c of (111) HfO2 films with Ce, Y or Zr: 7.7 times as large on 5 values (mark 50%). This missed our marks. Films switch by nuclei and moving walls.", "Barriers have no measured values. Other dopants weren't checked, nor the effects of vacancies or strain.", "VASP's r²SCAN+rVV10 differs by 4% on 22 barriers (of 74 meV per formula unit on average).", "In undoped crystals, on 24 barriers (of 106 meV per formula unit on average), the differences from the RPA are 5% for r²SCAN+rVV10, 7% for r²SCAN, 5% for PBEsol, 9% for LDA and 12% for HSE06.", "The free path is searched twice, the second time harder, and the lower sound one is kept. ", "Our DFT code warns that the Berry phases' mesh is coarse, but 2×2×4 k-points changed 15 polarisations by 0.3% at most.", "Another quasi-random arrangement of the dopants changed 48 uniform barriers by 11% on average, and 37 meV per formula unit at most."], "starting_state": {"r²SCAN+rVV10": {"a_b_c_A": [5.285, 5.089, 5.122], "volume_per_cation_site_A3": 34.44, "by_element": {"Y": {"coordination": 6.8, "bond_A": 2.282, "bader_charge_e": 2.25}, "Zr": {"coordination": 6.6, "bond_A": 2.144, "bader_charge_e": 2.69}, "Ce": {"coordination": 6.5, "bond_A": 2.27, "bader_charge_e": 2.37}, "O": {"coordination": 3.4, "bond_A": 2.152, "bader_charge_e": -1.35}}, "mean_anion_shifts_from_fluorite_A": {"tetragonal_along_a": 0.336, "polar_along_c": 0.259, "antipolar_along_c": 0.253}}, "gap_eV": {"r²SCAN+rVV10": 2.05, "HSE06": 3.58}}, "uniform_reversal": {"by the tetragonal structure": {"motion": "The threefold oxygens go back through their fluorite sites, and the same layers end polar.", "barrier_meV_per_formula_unit": {"r²SCAN+rVV10": 31.9, "r²SCAN": 31.6, "PBEsol": 30.4, "HSE06": 30.0}, "polarisation_uC_per_cm2": {"r²SCAN+rVV10": 45.4, "r²SCAN": 43.8, "PBEsol": 46.1, "LDA": 45.5}, "steepest_slope_as_a_field_there_and_back_MV_per_cm": {"r²SCAN+rVV10": [7.3, 5.0], "r²SCAN": [7.3, 3.6], "PBEsol": [7.1, 4.9], "LDA": [8.3, 8.1]}, "reversed_state's_energy_meV_per_formula_unit": {"r²SCAN+rVV10": 23.2, "r²SCAN": 22.5, "PBEsol": 21.4, "LDA": 21.7}, "r²SCAN+rVV10": {"tetragonal_minimum": "yes", "anions'_mean_travel_against_the_cations_A": 0.503, "effective_charge_of_an_anion_over_that_travel_e": -1.97, "images": {"charge_switched_uC_per_cm2": [0.0, 6.0, 12.0, 17.8, 22.0, 33.3, 44.1, 53.4, 63.1, 73.5, 78.8, 84.7, 90.8], "energy_meV_per_formula_unit": [0.0, 4.5, 13.6, 20.4, 21.8, 13.5, 6.2, 12.8, 25.2, 31.7, 30.2, 23.2], "largest_force_left_eV_per_A": 0.05}}, "top": {"r²SCAN+rVV10": {"a_b_c_A": [5.253, 5.12, 5.125], "volume_per_cation_site_A3": 34.46, "by_element": {"Y": {"coordination": 7.0, "bond_A": 2.288, "bader_charge_e": 2.26}, "Zr": {"coordination": 6.4, "bond_A": 2.141, "bader_charge_e": 2.69}, "Ce": {"coordination": 6.4, "bond_A": 2.249, "bader_charge_e": 2.38}, "O": {"coordination": 3.3, "bond_A": 2.152, "bader_charge_e": -1.35}}, "mean_anion_shifts_from_fluorite_A": {"tetragonal_along_a": 0.291, "polar_along_c": -0.143, "antipolar_along_c": -0.121}}, "gap_eV": {"r²SCAN+rVV10": 2.37, "HSE06": 3.88}}}, "with the layers changing roles": {"motion": "The spacer layers turn polar as the polar ones turn into spacers. Halfway is the Pbcn structure, or the tetragonal one where the antipolar shift vanishes.", "barrier_meV_per_formula_unit": {"r²SCAN+rVV10": 32.4, "r²SCAN": 31.6, "PBEsol": 31.6, "HSE06": 30.9}, "polarisation_uC_per_cm2": {"r²SCAN+rVV10": 45.0, "r²SCAN": 43.1, "PBEsol": 45.6, "LDA": 46.9}, "steepest_slope_as_a_field_there_and_back_MV_per_cm": {"r²SCAN+rVV10": [7.1, 4.6], "r²SCAN": [6.9, 4.9], "PBEsol": [6.9, 4.5], "LDA": [8.4, 6.3]}, "reversed_state's_energy_meV_per_formula_unit": {"r²SCAN+rVV10": 20.0, "r²SCAN": 18.8, "PBEsol": 19.9, "LDA": 21.8}, "antipolar_shift_near_halfway_A": {"r²SCAN+rVV10": 0.03, "r²SCAN": 0.02, "PBEsol": 0.02, "LDA": 0.02}, "r²SCAN+rVV10": {"anions'_mean_travel_against_the_cations_A": 0.501, "effective_charge_of_an_anion_over_that_travel_e": -1.96, "images": {"charge_switched_uC_per_cm2": [0.0, 4.6, 8.0, 10.2, 13.2, 18.2, 23.6, 35.7, 42.7, 52.6, 59.5, 65.4, 71.2, 76.1, 80.9, 85.5, 90.1], "energy_meV_per_formula_unit": [0.0, 2.5, 6.5, 9.7, 14.3, 20.5, 23.6, 22.5, 18.4, 14.4, 16.5, 24.0, 30.2, 32.3, 30.7, 26.4, 22.1, 20.0], "largest_force_left_eV_per_A": 0.07}}, "top": {"r²SCAN+rVV10": {"a_b_c_A": [5.258, 5.121, 5.122], "volume_per_cation_site_A3": 34.48, "by_element": {"Y": {"coordination": 7.2, "bond_A": 2.294, "bader_charge_e": 2.26}, "Zr": {"coordination": 6.4, "bond_A": 2.139, "bader_charge_e": 2.69}, "Ce": {"coordination": 6.1, "bond_A": 2.246, "bader_charge_e": 2.37}, "O": {"coordination": 3.3, "bond_A": 2.149, "bader_charge_e": -1.35}}, "mean_anion_shifts_from_fluorite_A": {"tetragonal_along_a": 0.293, "polar_along_c": -0.129, "antipolar_along_c": 0.121}}, "gap_eV": {"r²SCAN+rVV10": 2.33, "HSE06": 3.81}}}, "across the cation planes": {"motion": "The threefold oxygens go on through a plane of cations, by the Pbcm structure. That moves charge the opposite way to the other two routes.", "barrier_meV_per_formula_unit": {"r²SCAN+rVV10": 133.0, "r²SCAN": 142.8, "PBEsol": 136.4, "LDA": 136.7, "HSE06": 161.6}, "polarisation_uC_per_cm2": {"r²SCAN+rVV10": 68.1, "r²SCAN": 69.4, "PBEsol": 68.3, "LDA": 68.6}, "steepest_slope_as_a_field_there_and_back_MV_per_cm": {"r²SCAN+rVV10": [13.5, 17.0], "r²SCAN": [14.3, 17.2], "PBEsol": [14.3, 16.6], "LDA": [14.5, 17.0]}, "reversed_state's_energy_meV_per_formula_unit": {"r²SCAN+rVV10": 13.6, "r²SCAN": 13.3, "PBEsol": 12.6, "LDA": 13.4}, "r²SCAN+rVV10": {"anions'_mean_travel_against_the_cations_A": 0.734, "effective_charge_of_an_anion_over_that_travel_e": -2.03, "images": {"charge_switched_uC_per_cm2": [0.0, 7.6, 17.6, 31.6, 49.6, 69.3, 88.3, 105.1, 118.8, 127.8, 136.3], "energy_meV_per_formula_unit": [0.0, 6.7, 32.5, 72.2, 115.0, 132.8, 116.8, 83.3, 56.0, 25.6, 13.6], "largest_force_left_eV_per_A": 0.07}}, "top": {"r²SCAN+rVV10": {"a_b_c_A": [5.319, 5.033, 5.047], "volume_per_cation_site_A3": 33.78, "by_element": {"Y": {"coordination": 6.8, "bond_A": 2.295, "bader_charge_e": 2.25}, "Zr": {"coordination": 6.1, "bond_A": 2.125, "bader_charge_e": 2.67}, "Ce": {"coordination": 5.7, "bond_A": 2.263, "bader_charge_e": 2.38}, "O": {"coordination": 3.1, "bond_A": 2.122, "bader_charge_e": -1.34}}, "mean_anion_shifts_from_fluorite_A": {"tetragonal_along_a": 0.34, "polar_along_c": 0.625, "antipolar_along_c": 0.623}}, "gap_eV": {"r²SCAN+rVV10": 1.99, "HSE06": 3.46}}}}, "easiest_uniform_route": {"r²SCAN+rVV10": "by the tetragonal structure or with the layers changing roles (within 2 meV)", "r²SCAN": "by the tetragonal structure or with the layers changing roles (within 2 meV)", "PBEsol": "by the tetragonal structure or with the layers changing roles (within 2 meV)", "HSE06": "by the tetragonal structure or with the layers changing roles (within 2 meV)"}, "lowest_free_path_found": {"search": "PET-MAD relaxed 14 paths, towards 3 reversed states. The one that was kept, by its r²SCAN+rVV10 top, began as the route with the layers changing roles, taken as a moving front. It has 2 high summits in PET-MAD, of which r²SCAN+rVV10 refined 1.", "barrier_meV_per_formula_unit": {"r²SCAN+rVV10": 27.6, "r²SCAN": 26.7, "PBEsol": 26.7, "LDA": 25.5, "HSE06": 25.7}, "r²SCAN+rVV10": {"barrier_eV_per_cell": 0.88, "barrier_over_the_lowest_uniform_one": 0.87, "rows_of_oxygen_at_the_top": {"under a fifth of the way": 0, "on their way": 8, "over four fifths of the way": 8}}, "top": {"r²SCAN+rVV10": {"a_b_c_A": [5.261, 5.118, 5.126], "volume_per_cation_site_A3": 34.51, "by_element": {"Y": {"coordination": 7.2, "bond_A": 2.299, "bader_charge_e": 2.26}, "Zr": {"coordination": 6.4, "bond_A": 2.139, "bader_charge_e": 2.69}, "Ce": {"coordination": 6.1, "bond_A": 2.26, "bader_charge_e": 2.37}, "O": {"coordination": 3.3, "bond_A": 2.15, "bader_charge_e": -1.35}}, "mean_anion_shifts_from_fluorite_A": {"tetragonal_along_a": 0.301, "polar_along_c": -0.142, "antipolar_along_c": 0.15}}, "gap_eV": {"r²SCAN+rVV10": 2.2, "HSE06": 3.66}}}, "changes": {"from": "ZrO2, stress-free", "the barrier to uniform reversal by the tetragonal structure, in meV per formula unit": {"r²SCAN+rVV10": -10.3, "r²SCAN": -9.2, "PBEsol": -11.1, "HSE06": -11.1, "methods_agree_on_the_sign": "yes"}, "the barrier to uniform reversal with the layers changing roles, in meV per formula unit": "Not compared, as the two cases' bands pass by different structures halfway.", "the barrier to uniform reversal across the cation planes, in meV per formula unit": {"r²SCAN+rVV10": 3.9, "r²SCAN": 0.4, "PBEsol": 1.6, "LDA": 6.0, "HSE06": -2.2, "methods_agree_on_the_sign": "no"}, "the barrier on the lowest free path found, in meV per formula unit": {"r²SCAN+rVV10": -14.6, "r²SCAN": -14.1, "PBEsol": -14.9, "LDA": -12.8, "HSE06": -15.2, "methods_agree_on_the_sign": "yes", "note": "The two paths lead to different reversed states, by different routes, which the methods can rank differently. The two paths differ in kind, as only one has its rows in step at its top."}, "the polarisation that reverses by the tetragonal structure, in μC/cm²": {"r²SCAN+rVV10": -8.3, "r²SCAN": -7.9, "PBEsol": -8.4, "LDA": -10.9, "methods_agree_on_the_sign": "yes"}, "the polarisation that reverses across the cation planes, in μC/cm²": {"r²SCAN+rVV10": 1.6, "r²SCAN": 1.6, "PBEsol": 2.1, "LDA": 2.5, "methods_agree_on_the_sign": "yes"}}, "r²SCAN+rVV10_structure_at_the_top_by_the_tetragonal_structure": {"cell_A": [[10.505, 0.0, 0.0], [0.0, 10.239, 0.0], [0.0, 0.0, 10.25]], "fractional_positions": {"Y": "0.9889 0.0055 0.0254; 0.4963 0.5019 0.5215", "Zr": "0.9890 0.0075 0.5296; 0.0136 0.2445 0.2786; 0.0034 0.2523 0.7769; 0.9914 0.5083 0.0279; 0.9901 0.5049 0.5266; 0.0130 0.7538 0.2748; 0.0055 0.7449 0.7772; 0.2599 0.0066 0.2779; 0.2569 0.9999 0.7718; 0.2350 0.2343 0.0096; 0.2391 0.2413 0.5349; 0.2561 0.5076 0.7790; 0.2443 0.7540 0.0211; 0.2387 0.7422 0.5294; 0.4924 0.0035 0.0229; 0.4904 0.0062 0.5264; 0.5151 0.2388 0.2787; 0.5003 0.2516 0.7802; 0.5137 0.5103 0.0143; 0.5125 0.7460 0.2761; 0.5041 0.7479 0.7701; 0.7647 0.0106 0.2819; 0.7570 0.0082 0.7764; 0.7374 0.2486 0.0312; 0.7380 0.2446 0.5335; 0.7641 0.5098 0.2789; 0.7591 0.5079 0.7752; 0.7418 0.7554 0.0237; 0.7401 0.7465 0.5247", "Ce": "0.2525 0.5057 0.2755", "O": "0.1442 0.1216 0.1507; 0.1091 0.1123 0.3987; 0.1392 0.1097 0.6475; 0.1116 0.1249 0.8935; 0.1090 0.3684 0.1313; 0.1618 0.3542 0.3893; 0.0818 0.3543 0.6251; 0.1571 0.3634 0.8762; 0.1439 0.6216 0.1373; 0.1066 0.6208 0.4000; 0.1400 0.6073 0.6464; 0.1074 0.6171 0.8948; 0.0940 0.8560 0.1289; 0.1760 0.8575 0.3741; 0.0799 0.8535 0.6222; 0.1592 0.8605 0.8739; 0.3910 0.1528 0.1438; 0.3589 0.1373 0.4038; 0.3916 0.1325 0.6540; 0.3542 0.1213 0.8979; 0.4126 0.3889 0.3503; 0.3380 0.3812 0.6413; 0.3982 0.3742 0.9130; 0.4012 0.6199 0.1457; 0.3632 0.6493 0.3999; 0.3833 0.6385 0.6551; 0.3611 0.6268 0.9015; 0.3346 0.9012 0.1187; 0.4273 0.9057 0.3606; 0.3319 0.8953 0.6168; 0.4071 0.8843 0.8742; 0.6409 0.1107 0.1498; 0.6140 0.1147 0.4031; 0.6377 0.1108 0.6499; 0.6014 0.1297 0.9018; 0.5773 0.3581 0.1288; 0.6681 0.3597 0.3798; 0.5935 0.3531 0.6411; 0.6542 0.3796 0.8898; 0.6529 0.6147 0.1405; 0.6172 0.6197 0.3896; 0.6449 0.6188 0.6489; 0.6109 0.6287 0.8921; 0.5775 0.8516 0.1182; 0.6719 0.8586 0.3702; 0.5791 0.8553 0.6203; 0.6548 0.8750 0.8811; 0.8861 0.1491 0.1551; 0.8621 0.1420 0.4043; 0.8902 0.1390 0.6509; 0.8494 0.1432 0.8966; 0.8357 0.3997 0.1182; 0.9223 0.4012 0.3647; 0.8360 0.3964 0.6216; 0.9126 0.3975 0.8722; 0.8997 0.6370 0.1533; 0.8608 0.6389 0.4033; 0.8920 0.6374 0.6508; 0.8572 0.6351 0.9031; 0.8297 0.8936 0.1282; 0.9247 0.9034 0.3672; 0.8268 0.9026 0.6122; 0.9037 0.8883 0.8621"}}, "run_times": ["tighter r²SCAN+rVV10 relaxations of the phases in our DFT code, 12 runs (95 atoms): 50 to 190 s each on 8 vCPUs (AMD EPYC, Intel Xeon).", "one route's r²SCAN+rVV10 relaxations and elastic bands in our DFT code, with starts and steps from PET-MAD, 3 runs (95 atoms): 817 to 1,843 s each on 8 vCPUs (Intel Xeon).", "a search for paths with PET-MAD, and its r²SCAN+rVV10 saddles in our DFT code, 2 runs (95 atoms): 1,161 to 1,574 s each on 16 vCPUs (Intel Xeon).", "r²SCAN+rVV10 single points in our DFT code, with a search for lower electronic states and Bader charges (95 atoms): 1,783 s on 8 vCPUs (AMD EPYC).", "the phases, bands and saddle relaxed again in r²SCAN, in our DFT code, with steps from PET-MAD (95 atoms): 3,864 s on 8 vCPUs (Intel Xeon).", "tighter r²SCAN relaxations of the phases in our DFT code (95 atoms): 395 s on 8 vCPUs (Intel Xeon).", "r²SCAN single points in our DFT code, with a search for lower electronic states (95 atoms): 750 s on 8 vCPUs (Intel Xeon).", "the phases, bands and saddle relaxed again in PBEsol, in our DFT code, with steps from PET-MAD (95 atoms): 1,041 s on 8 vCPUs (AMD EPYC).", "tighter PBEsol relaxations of the phases in our DFT code (95 atoms): 196 s on 8 vCPUs (AMD EPYC).", "PBEsol single points in our DFT code, with a search for lower electronic states (95 atoms): 469 s on 8 vCPUs (AMD EPYC).", "the phases, bands and saddle relaxed again in LDA, in our DFT code, with steps from PET-MAD (95 atoms): 1,986 s on 8 vCPUs (Intel Xeon).", "tighter LDA relaxations of the phases in our DFT code (95 atoms): 162 s on 8 vCPUs (AMD EPYC).", "LDA single points in our DFT code, with a search for lower electronic states (95 atoms): 574 s on 8 vCPUs (Intel Xeon).", "HSE06 single points in our DFT code, with a search for lower electronic states (95 atoms): 7,292 s on 16 vCPUs (Intel Xeon).", "r²SCAN+rVV10 single points in our DFT code, with a search for lower electronic states and Berry phases (95 atoms): 1,967 s on 8 vCPUs (AMD EPYC).", "r²SCAN single points in our DFT code, with a search for lower electronic states and Berry phases (95 atoms): 6,297 s on 8 vCPUs (Intel Xeon).", "PBEsol single points in our DFT code, with a search for lower electronic states and Berry phases (95 atoms): 1,431 s on 8 vCPUs (AMD EPYC).", "LDA single points in our DFT code, with a search for lower electronic states and Berry phases (95 atoms): 3,575 s on 8 vCPUs (Intel Xeon).", "r²SCAN+rVV10 single points in our DFT code, with a search for lower electronic states, 2 runs (95 atoms): 274 to 451 s each on 8 vCPUs (Intel Xeon)."]}